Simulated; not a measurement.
{"formula": "K3NbO(AsO4)2", "space_group": "Pnma", "property": "effective masses", "method": {"name": "r²SCAN without spin–orbit coupling or phonons, as the bare bands' conductivity masses, averaged over each edge's carriers at 300 K", "program": "The DFT code and BoltzTraP2 26.3.1", "known_error": "We have no test on bands as narrow as its holes', whose masses depend strongly on the functional, and whose real carriers often hop as small polarons, while in our tests the electrons' masses of 12 semiconductors were 8% off HSE06's."}, "notes": ["A carrier's mass is the harmonic mean over directions.", "The distance to the next band is the least at one k-point, among the states within 0.1 eV of the edge.", "A density-of-states mass gives the effective density of states at 300 K, and can lie under the conductivity mass where a band isn't parabolic.", "Values are capped at 50 mₑ. A heavier mass is only rough, and the interpolation's noise can make it far too light.", "The remaining notes are on the crystal's structure and ground state.", "In a wide-gap oxide of Ti, V, Nb, Ta, Mo or W, the gap in r²SCAN is typically 0 to 15% below the measured edge of absorption, by our tests."], "values": {"electron_mass_mₑ": 2.2, "electron_masses_by_direction_mₑ": {"along b": 0.75, "along c": "over 50", "along a": "over 50"}, "electron_density_of_states_mass_mₑ": 8.3, "effective_density_of_conduction_states_at_300_K_per_cm3": 6e+20, "conduction_bottom_at": "Γ", "distance_to_the_next_conduction_band_eV": 0.0, "hole_mass_mₑ": 25, "hole_masses_by_direction_mₑ": {"along c": 17, "along b": 18, "along a": "over 50"}, "hole_density_of_states_mass_mₑ": 17, "effective_density_of_valence_states_at_300_K_per_cm3": 1.8e+21, "valence_top_at": "Γ", "distance_to_the_next_valence_band_eV": 0.0}, "structure": {"cell": {"a": 22.443, "b": 5.442, "c": 7.888}, "sites": [["K", "4c", 0.0325, 0.25, 0.1189], ["K", "4c", 0.2034, 0.25, 0.5216], ["K", "4c", 0.4018, 0.25, 0.8454], ["Nb", "4c", 0.355, 0.25, 0.3137], ["As", "4c", 0.0608, 0.25, 0.6383], ["As", "4c", 0.2085, 0.25, 0.0467], ["O", "4c", 0.011, 0.25, 0.7923], ["O", "4c", 0.039, 0.25, 0.4394], ["O", "4c", 0.1587, 0.25, 0.2015], ["O", "4c", 0.281, 0.25, 0.1008], ["O", "4c", 0.4079, 0.25, 0.4745], ["O", "8d", 0.1101, 0.005, 0.6612], ["O", "8d", 0.2007, 0.0043, 0.9127]], "relaxed_in": "r²SCAN", "starting_structure": "a measured one from the Crystallography Open Database"}, "ground_state": {"method": "r²SCAN", "program": "dft", "energy_above_hull_meV_per_atom": 0, "magnetic_order": "none"}, "notes_on_the_results": {"notes": ["Electrons, whose edge lies at Γ: 0.75 mₑ along b, 470 along c and 810 along a, with a harmonic mean of 2.25. Their density-of-states mass, with all bands and valleys, is 8.34 mₑ. Two bands meet at the edge, to within 5 meV.", "Holes, whose edge lies at Γ: 17.2 mₑ along c, 17.9 along b and 170 along a, with a harmonic mean of 25.1. Their density-of-states mass, with all bands and valleys, is 17.3 mₑ. At the edge's own wavevector, the next band lies 0.01 eV lower. Among the states within 0.1 eV of the edge, that vertical distance falls to zero."]}, "run_times": {"this_property": ["r²SCAN single point with band energies, 6 runs (60 atoms, 15 k-points): from 9 s (bands at 1 k-point) to 4.0 min (bands at 320 k-points) on 16 vCPUs, summing to 9.5 min.", "BoltzTraP2, band interpolation and Boltzmann transport (60 atoms, 22 bands, 173 irreducible k-points): 6 s on 4 vCPUs (AMD EPYC).", "Together these used 2.5 vCPU-hours."]}}